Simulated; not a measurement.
{"property": "hyperfine couplings of a paramagnetic defect, as ESR and ENDOR would see them", "host": "zinc-blende GaAs", "formula": "GaAs", "defect": "N on a site of As next to O on a site of As", "symbol": "N_As–O_As", "charge": 0, "spin_S": "1/2", "method": "Every coupling is calculated by DFT, and not measured, in the plane-wave PAW program VASP 6.6.1 (a patched build), with the tensors as in Szász, Hornos, Marsman and Gali (Phys. Rev. B 88, 075202). Each is under its method's name: the screened hybrid HSE06; DD-PBE0, an unscreened hybrid with a share of 1/ε∞ = 0.086 of exact exchange (with ε∞ from r²SCAN in our DFT code); the meta-GGA r²SCAN; or the GGA PBEsol. With less exact exchange a trapped carrier tends to spread further. The cell has 216 sites, on r²SCAN's lattice from our DFT code, with one mean-value k-point, a cutoff of 400 eV and the PAW files As_GW, Ga_GW, N and O. The starting structure and the spin came from an earlier search over sites, shapes and spins, in r²SCAN and HSE06 in our DFT code. HSE06 relaxed it at that spin, aiming at forces under 0.05 eV/Å. Each method was then made self-consistent at that one structure and spin, from HSE06's orbitals. To show the one k-point's error, which is probably smaller in the hybrids, PBEsol was also run on a 2×2×2 Monkhorst–Pack mesh. The contact term includes VASP's perturbative term for the core's polarisation at N and O, which VASP finds with a GGA's potential in every method. It leaves out the frozen core's polarisation at As and Ga. No quadrupole coupling is given for Ga, as the field gradient there depends too much on the PAW file or on spin–orbit coupling. The calculation is scalar-relativistic, with no spin–orbit coupling, and so has no g shift and no orbital term. It has no vibrations either. Nuclear spins, moments and abundances are from EasySpin's table, after Stone (IAEA INDC(NDS)-0658 and 0650).", "lab_check": "For nuclei other than transition-metal guests' own, the method passed its check against 73 measured couplings of 45 centres: HSE06's median error in a coupling's size was 7%, with 65 within 30%. DD-PBE0's was 7%, r²SCAN's 10% and PBEsol's 19%. HSE06's median error in 16 measured quadrupole couplings' sizes was 8%, and 58 of 71 centres had the point group of their source's model. Signs weren't checked, and many of the measured values were read from abstracts or from others' tables. Another 8 measured centres have no finished calculation.", "known_error": "In tests in HSE06 on a few centres, the largest coupling of the atom with the most spin changed by up to 7% in a cell twice as large (5 centres, in SiC, AlN, Si₃N₄ and HfO₂), by up to 3% with a higher cutoff and finer grids (9 centres), and by under 1% when relaxed further (10). In the first two of those tests, weaker couplings changed by up to 11% and 6%. All of those were at the Γ point. For five more centres in smaller cells of InGaZnO₄, In₂O₃ and ZnO, three of them at a mean-value point, the higher cutoff and finer grids changed none by over 4%. In narrower gaps the spin reaches further, and the errors are larger: for Se⁺ in Si, in PBEsol, 512 sites on a mesh changed the nearest Si's coupling by about 20%, and a weaker one by over a factor of two. Each PAW file was tested on a few small radicals or free ions, against all-electron X2C in PySCF in the same functional, with the coupling's operator by our own code. Each isotope below has VASP's error in a for the worst test with s-like spin, and for the worst with pure p or d spin, whose a comes from polarisation alone, where there was such a test. Those errors are percentages of the all-electron HSE06 value, and a positive one lies on the side away from zero. With p or d spin, much of r²SCAN's and PBEsol's difference from HSE06 in a is this error in the core's treatment, so b and the atoms' spins compare the functionals more fairly. The field gradients weren't tested in that way. Quadrupole couplings of B, Zn, Ga, Ge and In may be somewhat off. Searching 61 defects again, with three times the random moves, found a lower state at 7 of their 183 stable charges (4%).", "definitions": "Couplings are for H = S·A·I, with the state's whole spin S, and include the sign of the isotope's magnetic moment. The isotropic part a is the contact term. The axial part b is half of the dipolar principal value of largest size, so an axial tensor has a + 2b along its axis and a − b across it. At g = 2, 28.0 MHz splits a line by 1 mT. Vzz is the electric field gradient's principal value of largest size, and η is |Vxx − Vyy|/|Vzz|. In the methods other than HSE06, b and Vzz are from the principal values whose axes lie nearest to HSE06's. An atom's spin is the net spin, in electrons, of all the space that is nearer to it than to any other atom, so a vacancy's is shared among its neighbours. The parts by angular momentum are those within its PAW sphere, which misses much of a diffuse orbital and can take in some of a neighbour's. Places are in Å from the defect's middle. They and the axes are in the Cartesian frame of the primitive cell below. A small v is a vacancy.", "notes": ["In the search this charge was never the lowest, at any Fermi level in the gap, so it would be seen only out of equilibrium, as after light or irradiation."], "structure_in_HSE06": {"in_words": "One N lies on a 4-fold site of As, with 4 Ga at 2.03 to 2.07 Å. One O lies 0.61 Å from a 4-fold site of As, with 3 Ga at 1.99 to 2.00 Å. Those two atoms are 4.71 Å apart.", "atoms_as_element_x_y_z_spin": ["N -1.66 1.66 0.15 0.09", "O 1.66 -1.66 -0.15 0.05", "Ga 2.63 -2.63 1.30 0.00", "Ga 0.16 -2.57 -1.11 0.02", "Ga 2.57 -0.16 -1.11 0.02", "Ga -2.81 2.81 1.36 0.01", "Ga -2.76 0.39 -1.02 0.00", "Ga -0.39 2.76 -1.02 0.00", "Ga -0.42 0.42 1.24 0.41"]}, "spin_on_all_atoms_by_element": {"HSE06": {"As": 0.28, "Ga": 0.58, "N": 0.09, "O": 0.06}, "DD-PBE0": {"As": 0.3, "Ga": 0.56, "N": 0.08, "O": 0.05}, "r²SCAN": {"As": 0.29, "Ga": 0.57, "N": 0.09, "O": 0.06}, "PBEsol": {"As": 0.32, "Ga": 0.55, "N": 0.08, "O": 0.05}, "PBEsol on the mesh": {"As": 0.32, "Ga": 0.55, "N": 0.08, "O": 0.05}}, "isotopes": {"¹⁷O": {"I": "5/2", "γ/2π_MHz/T": -5.774, "Q_barn": -0.0256, "natural_abundance_percent": 0.038, "tests_on_radicals": {"with s-like spin": {"all_electron_a_in_HSE06_MHz": -275, "VASP's_error_percent": {"HSE06": 3, "r²SCAN": 15, "PBEsol": 6}}, "with pure p spin": {"all_electron_a_in_HSE06_MHz": -58.8, "VASP's_error_percent": {"HSE06": 5, "r²SCAN": 69, "PBEsol": 19}}, "VASP's_error_in_b_in_HSE06_percent": 2}}, "¹⁴N": {"I": "1", "γ/2π_MHz/T": 3.078, "Q_barn": 0.02044, "natural_abundance_percent": 99.632, "tests_on_radicals": {"with s-like spin": {"all_electron_a_in_HSE06_MHz": 127, "VASP's_error_percent": {"HSE06": 2, "r²SCAN": 13, "PBEsol": 5}}, "with pure p spin": {"all_electron_a_in_HSE06_MHz": 26.2, "VASP's_error_percent": {"HSE06": 6, "r²SCAN": 67, "PBEsol": 22}}, "VASP's_error_in_b_in_HSE06_percent": 3}}, "⁶⁹Ga": {"I": "3/2", "γ/2π_MHz/T": 10.248, "Q_barn": 0.171, "natural_abundance_percent": 60.108, "tests_on_radicals": {"with s-like spin": {"all_electron_a_in_HSE06_MHz": 1783, "VASP's_error_percent": {"HSE06": 1, "r²SCAN": -4, "PBEsol": 1}}, "with pure p spin": {"all_electron_a_in_HSE06_MHz": -310, "VASP's_error_percent": {"HSE06": 6, "r²SCAN": 39, "PBEsol": 2}}, "VASP's_error_in_b_in_HSE06_percent": 3}}, "⁷⁵As": {"I": "3/2", "γ/2π_MHz/T": 7.315, "Q_barn": 0.314, "natural_abundance_percent": 100.0, "tests_on_radicals": {"with s-like spin": {"all_electron_a_in_HSE06_MHz": 1127, "VASP's_error_percent": {"HSE06": 2, "r²SCAN": -3, "PBEsol": 3}}, "with pure p spin": {"all_electron_a_in_HSE06_MHz": -25.0, "VASP's_error_percent": {"HSE06": 43, "r²SCAN": 218, "PBEsol": -30}}, "VASP's_error_in_b_in_HSE06_percent": 1}}}, "about_the_shells": "No symmetry was imposed on the runs. The approximate point group has those of the crystal's operations that keep the nearby atoms within 0.07 Å (0.2 Å in a flexible network, if its bonds match), and the main spins and their couplings within 15%, in HSE06 or on a mesh if one was run. Spins and tensors are averaged over it, since the supercell and its k-point often have less symmetry than the defect. Where they split like nuclei by more than that, the group found is too low. A shell is the nuclei of one element that lie about as far from the defect's middle and whose principal values match within about 5% of the largest, by symmetry or by chance. Its values are their mean, and its place, neighbours and axis are those of one of them. Only the defect's own atoms, those with the most spin and the most strongly coupled are given, and none that lies nearly as close to the defect's image in the next cell. The values are for one frozen structure, whose spin can be gathered on fewer atoms than ESR finds. A real centre that hops or tunnels between like distortions shows their average, and one on another of the host's sites may differ.", "approximate_point_group": "Cs", "shells": [{"nucleus": "¹⁷O", "count": 1, "role": "the defect's own", "place_Å": "1.66 -1.66 -0.15", "from_the_nearest_atom_with_the_most_spin_Å": 3.26, "neighbours": "3 Ga at 1.99 to 2.00 Å", "spin_on_each_atom": {"HSE06": 0.055, "DD-PBE0": 0.054, "r²SCAN": 0.055, "PBEsol": 0.054, "PBEsol on the mesh": 0.053}, "spin_in_its_sphere_in_HSE06": {"s": 0.006, "p": 0.02}, "isotropic_a_MHz": {"HSE06": -53.2, "DD-PBE0": -55.7, "r²SCAN": -55.4, "PBEsol": -60.4, "PBEsol on the mesh": -57.1}, "core's_part_of_a_in_HSE06_MHz": 2.53, "axial_b_MHz": {"HSE06": -4.33, "DD-PBE0": -4.24, "r²SCAN": -4.81, "PBEsol": -3.99, "PBEsol on the mesh": -3.83}, "principal_values_in_HSE06_MHz": [-61.9, -49.0, -48.8], "axis_of_b_in_HSE06": "0.69 -0.69 -0.24", "quadrupole_coupling_eQVzz/h_MHz": {"HSE06": 7.27, "DD-PBE0": 6.97, "r²SCAN": 7.03, "PBEsol": 6.68, "PBEsol on the mesh": 6.64}, "η_in_HSE06": 0.03}, {"nucleus": "¹⁴N", "count": 1, "role": "the defect's own", "place_Å": "-1.66 1.66 0.15", "from_the_nearest_atom_with_the_most_spin_Å": 2.07, "neighbours": "4 Ga at 2.03 to 2.07 Å", "spin_on_each_atom": {"HSE06": 0.087, "DD-PBE0": 0.083, "r²SCAN": 0.087, "PBEsol": 0.077, "PBEsol on the mesh": 0.076}, "spin_in_its_sphere_in_HSE06": {"s": 0.012, "p": 0.052}, "isotropic_a_MHz": {"HSE06": 35.9, "DD-PBE0": 33.5, "r²SCAN": 36.3, "PBEsol": 30.4, "PBEsol on the mesh": 32.4}, "core's_part_of_a_in_HSE06_MHz": -3.37, "axial_b_MHz": {"HSE06": 3.74, "DD-PBE0": 3.52, "r²SCAN": 3.73, "PBEsol": 3.14, "PBEsol on the mesh": 2.98}, "principal_values_in_HSE06_MHz": [43.4, 32.2, 32.2], "axis_of_b_in_HSE06": "0.68 -0.68 0.25", "quadrupole_coupling_eQVzz/h_MHz": {"HSE06": -0.38, "DD-PBE0": -0.33, "r²SCAN": -0.35, "PBEsol": -0.27, "PBEsol on the mesh": -0.36}, "η_in_HSE06": 0.1}, {"nucleus": "⁶⁹Ga", "count": 1, "role": "the one with the most spin in HSE06", "place_Å": "-0.42 0.42 1.24", "neighbours": "1 N at 2.07 Å and 2 As at 2.55 Å", "spin_on_each_atom": {"HSE06": 0.412, "DD-PBE0": 0.371, "r²SCAN": 0.4, "PBEsol": 0.336, "PBEsol on the mesh": 0.336}, "spin_in_its_sphere_in_HSE06": {"s": 0.149, "p": 0.16, "d": 0.006}, "isotropic_a_MHz": {"HSE06": 2378, "DD-PBE0": 2100, "r²SCAN": 2258, "PBEsol": 1836, "PBEsol on the mesh": 1879}, "axial_b_MHz": {"HSE06": 69.9, "DD-PBE0": 62.6, "r²SCAN": 71.1, "PBEsol": 55.9, "PBEsol on the mesh": 55.3}, "principal_values_in_HSE06_MHz": [2518, 2312, 2305], "axis_of_b_in_HSE06": "-0.51 0.51 0.69"}, {"nucleus": "⁷⁵As", "count": 2, "place_Å": "-1.53 -1.17 2.90", "from_the_nearest_atom_with_the_most_spin_Å": 2.55, "neighbours": "4 Ga at 2.44 to 2.55 Å", "spin_on_each_atom": {"HSE06": 0.074, "DD-PBE0": 0.071, "r²SCAN": 0.073, "PBEsol": 0.067, "PBEsol on the mesh": 0.069}, "spin_in_its_sphere_in_HSE06": {"s": 0.007, "p": 0.032, "d": 0.001}, "isotropic_a_MHz": {"HSE06": 160, "DD-PBE0": 141, "r²SCAN": 157, "PBEsol": 126, "PBEsol on the mesh": 122}, "axial_b_MHz": {"HSE06": 22.7, "DD-PBE0": 22.1, "r²SCAN": 22.9, "PBEsol": 20.2, "PBEsol on the mesh": 21.0}, "principal_values_in_HSE06_MHz": [206, 140, 135], "axis_of_b_in_HSE06": "-0.51 -0.50 0.70", "quadrupole_coupling_eQVzz/h_MHz": {"HSE06": 27.4, "DD-PBE0": 29.4, "r²SCAN": 28.0, "PBEsol": 31.1, "PBEsol on the mesh": 30.9}, "η_in_HSE06": 0.78}, {"nucleus": "⁶⁹Ga", "count": 2, "place_Å": "-0.14 2.96 4.39", "from_the_nearest_atom_with_the_most_spin_Å": 4.06, "neighbours": "4 As at 2.45 to 2.46 Å", "spin_on_each_atom": {"HSE06": 0.022, "DD-PBE0": 0.022, "r²SCAN": 0.022, "PBEsol": 0.022, "PBEsol on the mesh": 0.022}, "spin_in_its_sphere_in_HSE06": {"s": 0.005, "p": 0.01, "d": 0.003}, "isotropic_a_MHz": {"HSE06": 83.4, "DD-PBE0": 82.9, "r²SCAN": 85.3, "PBEsol": 81.7, "PBEsol on the mesh": 75.7}, "axial_b_MHz": {"HSE06": 5.22, "DD-PBE0": 5.03, "r²SCAN": 5.58, "PBEsol": 4.7, "PBEsol on the mesh": 4.67}, "principal_values_in_HSE06_MHz": [93.8, 79.0, 77.3], "axis_of_b_in_HSE06": "0.77 -0.51 -0.38"}, {"nucleus": "⁶⁹Ga", "count": 1, "place_Å": "-2.81 2.81 1.36", "from_the_nearest_atom_with_the_most_spin_Å": 3.38, "neighbours": "1 N at 2.03 Å and 3 As at 2.48 to 2.50 Å", "spin_on_each_atom": {"HSE06": 0.014, "DD-PBE0": 0.015, "r²SCAN": 0.014, "PBEsol": 0.015, "PBEsol on the mesh": 0.016}, "spin_in_its_sphere_in_HSE06": {"s": 0.005, "p": 0.009, "d": 0.003}, "isotropic_a_MHz": {"HSE06": 80.8, "DD-PBE0": 89.4, "r²SCAN": 86.0, "PBEsol": 89.1, "PBEsol on the mesh": 96.5}, "axial_b_MHz": {"HSE06": 4.48, "DD-PBE0": 4.32, "r²SCAN": 4.6, "PBEsol": 3.95, "PBEsol on the mesh": 4.13}, "principal_values_in_HSE06_MHz": [89.8, 77.0, 75.6], "axis_of_b_in_HSE06": "-0.42 0.42 0.80"}, {"nucleus": "⁷⁵As", "count": 2, "caution": "Some of these results are doubtful; see the notes after them.", "place_Å": "-4.38 -1.28 5.82", "from_the_nearest_atom_with_the_most_spin_Å": 6.28, "neighbours": "4 Ga at 2.45 to 2.46 Å", "spin_on_each_atom": {"HSE06": 0.015, "DD-PBE0": 0.016, "r²SCAN": 0.016, "PBEsol": 0.016, "PBEsol on the mesh": 0.017}, "spin_in_its_sphere_in_HSE06": {"s": 0.002, "p": 0.007}, "isotropic_a_MHz": {"HSE06": 37.4, "DD-PBE0": 38.2, "r²SCAN": 39.9, "PBEsol": 40.4, "PBEsol on the mesh": 37.5}, "axial_b_MHz": {"HSE06": 5.09, "DD-PBE0": 5.25, "r²SCAN": 5.54, "PBEsol": 5.17, "PBEsol on the mesh": 5.49}, "principal_values_in_HSE06_MHz": [47.6, 32.8, 31.9], "axis_of_b_in_HSE06": "-0.55 -0.53 0.65", "quadrupole_coupling_eQVzz/h_MHz": {"HSE06": -5.73, "DD-PBE0": -6.9, "r²SCAN": -6.24, "PBEsol": -8.12, "PBEsol on the mesh": -2.35}, "η_in_HSE06": 0.45, "notes_on_the_results": {"caution": ["Between the one k-point and the mesh, PBEsol differs by over a third in this shell's quadrupole coupling, so every method is rough there."]}}, {"nucleus": "⁷⁵As", "count": 1, "place_Å": "-4.34 4.34 0.15", "from_the_nearest_atom_with_the_most_spin_Å": 5.65, "neighbours": "4 Ga at 2.45 to 2.48 Å", "spin_on_each_atom": {"HSE06": 0.015, "DD-PBE0": 0.017, "r²SCAN": 0.017, "PBEsol": 0.017, "PBEsol on the mesh": 0.016}, "spin_in_its_sphere_in_HSE06": {"s": 0.001, "p": 0.008}, "isotropic_a_MHz": {"HSE06": 29.2, "DD-PBE0": 29.2, "r²SCAN": 31.5, "PBEsol": 30.0, "PBEsol on the mesh": 38.9}, "axial_b_MHz": {"HSE06": 5.45, "DD-PBE0": 5.87, "r²SCAN": 5.95, "PBEsol": 5.94, "PBEsol on the mesh": 5.1}, "principal_values_in_HSE06_MHz": [40.1, 24.0, 23.5], "axis_of_b_in_HSE06": "0.62 -0.62 0.48", "quadrupole_coupling_eQVzz/h_MHz": {"HSE06": 16.7, "DD-PBE0": 17.9, "r²SCAN": 17.7, "PBEsol": 18.9, "PBEsol on the mesh": 16.0}, "η_in_HSE06": 0.12}], "agreement_between_methods": {"about": "Each is against HSE06. The overlap is 1 − Σ|s − s′|/Σ(|s| + |s′|) over all atoms, and is 1 where their spins are the same. The counts and the mean are over the shells above that have a principal value of 5 MHz or more in HSE06, and the mean is of the changes' sizes, in the principal value whose axis lies nearest to that of HSE06's largest.", "DD-PBE0": {"overlap_of_the_atoms'_spins": 0.95, "shells_with_the_same_sign_of_a": "8 of 8", "same_strongest_shell": true, "mean_change_in_the_largest_principal_value_percent": 6}, "r²SCAN": {"overlap_of_the_atoms'_spins": 0.98, "shells_with_the_same_sign_of_a": "8 of 8", "same_strongest_shell": true, "mean_change_in_the_largest_principal_value_percent": 5}, "PBEsol": {"overlap_of_the_atoms'_spins": 0.9, "shells_with_the_same_sign_of_a": "8 of 8", "same_strongest_shell": true, "mean_change_in_the_largest_principal_value_percent": 11}}, "host_crystal": {"space_group": "F-43m", "primitive_cell_Å": ["2.8340 -2.8341 0.0000", "-2.8340 0.0000 -2.8340", "2.8340 2.8341 0.0000"], "supercell_matrix": [[3, 6, 3], [3, 0, 3], [3, 0, -3]], "nearest_image_Å": 17}, "run_times": ["a rough start in PBEsol or PBEsol+U, an HSE06 relaxation, and the couplings in HSE06 and then in the three other methods, and in PBEsol on a mesh, in VASP (216 atoms): 16,095 s on 32 vCPUs (AMD EPYC)."]}